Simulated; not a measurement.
{"formula": "Na3I2Br", "space_group": "Immm", "property": "spin–orbit splittings at the band edges", "method": {"name": "r²SCAN with spin–orbit coupling", "program": "dft", "known_error": "In our tests on 11 semiconductors with no atom heavier than tellurium, r²SCAN's split-off energies were typically 5% under the measured ones (in Carrier and Wei, arXiv:cond-mat/0403409), while its gaps are usually too narrow, and its spin splittings have had only one test against measurement (Sakano et al., arXiv:1205.3005)."}, "notes": ["The bands, and so the gap, were made self-consistent with spin–orbit coupling, with no atom moved.", "The crystal has an inversion, which with time reversal keeps every level twofold, so no band's spins are split.", "The remaining notes are on the crystal's structure and ground state.", "The gap of a halide in r²SCAN+rVV10 is typically 25 to 35% too narrow, by our tests.", "With spin–orbit coupling a gap in r²SCAN+rVV10 is usually too narrow, so it needn't be nearer the real one than the gap without."], "structure": {"cell": {"a": 4.403, "b": 6.257, "c": 13.24}, "sites": [["Na", "2a", 0, 0, 0], ["Na", "4i", 0, 0, 0.347], ["I", "4j", 0.5, 0, 0.1685], ["Br", "2d", 0.5, 0, 0.5]], "relaxed_in": "r²SCAN+rVV10", "starting_structure": "a calculated one from the Alexandria database"}, "values": {"r²SCAN_gap_without_the_coupling_eV": 4.41, "r²SCAN_gap_with_the_coupling_eV": 4.18, "valence_top_at": "Γ", "conduction_bottom_at": "Γ", "valence_spin_splitting_meV": 0, "valence_spin_splitting_coefficient_α_eV_Å": 0, "conduction_spin_splitting_meV": 0, "conduction_spin_splitting_coefficient_α_eV_Å": 0}, "ground_state": {"method": "r²SCAN+rVV10", "program": "dft", "energy_above_hull_meV_per_atom": 11, "magnetic_order": "none"}, "notes_on_the_results": {"notes": ["Without the coupling, neither edge is a threefold level that lies clear of the other bands, so no split-off energy is given."]}, "run_times": {"this_property": ["r²SCAN single point, 2 runs (6 atoms): 4 s (48 k-points) and 7 s (192 k-points) on 4 vCPUs (Intel Xeon).", "r²SCAN single point with band energies, 2 runs (6 atoms, 48 k-points): 9 s (bands at 8 k-points) and 12 s (bands at 78 k-points) on 4 vCPUs (Intel Xeon).", "r²SCAN+SOC single point with band energies (6 atoms, 48 k-points, with a search for the band edges over many further k-points): 8 s on 16 vCPUs (Intel Xeon).", "Together these used 4.3 vCPU-minutes."]}}